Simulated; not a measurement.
{"formula": "Tl2AgNp3S8", "space_group": "Cm", "property": "magnetic ordering temperature, exchange couplings and magnons", "method": {"name": "r²SCAN linear response, with a classical Monte Carlo", "program": "The DFT code and UppASD 6.0.2", "known_error": "Our tests had too few crystals with such spins to give its error."}, "notes": ["These values belong to the calculated collinear order, which may well not be the real one, and another order would have others.", "The spins are turned slightly, with all the electrons free to relax, and the energy is mapped on E = −Σ J e·e over pairs of unit vectors, so a positive J favours parallel spins.", "The response is on a k-mesh of 45 points, with 292 empty bands and a smearing of 0.05 eV.", "The Curie–Weiss temperature is much rougher than an ordering temperature, and can have the wrong sign where couplings compete.", "With the same couplings, quantum spins S would have mean-field and Curie–Weiss temperatures (S + 1)/S times as large as these classical ones.", "An element's sites are numbered as they come in the structure.", "The remaining notes are on the crystal's structure and ground state.", "A partly filled 5f shell has several states in r²SCAN, and a calculation can end in one that is up to 0.1 eV per atom above the lowest, with another gap and another ranking of the magnetic orders. An order of the 5f electrons can distort a crystal far more here than it really does: in our tests it strained a cubic one by 3.5%.", "The ground state's moments on neptunium are the spins alone, without the orbital moments that spin–orbit coupling brings. The real moments on neptunium, and their order, may be quite different, or they may vanish.", "r²SCAN puts the filled 5f levels of neptunium too high and the empty ones too low, so the real gap may be much wider than r²SCAN's.", "The ground state's band edges weren't searched for again with spin–orbit coupling, so its gap with that may be too wide. The ground state's two gaps alone don't show whether spin–orbit coupling has inverted the bands.", "r²SCAN+rVV10 can choose the wrong magnetic order, or give one to a crystal that really has none."], "caution": "Some of these results are doubtful; see the notes after them.", "structure": {"cell": {"a": 13.904, "b": 7.78, "c": 7.634, "beta": 106.74}, "sites": [["Tl", "2a", 0, 0, 0], ["Tl", "2a", 0.3426, 0, 0.9982], ["Ag", "2a", 0.4527, 0, 0.5101], ["Np", "2a", 0.9301, 0, 0.4852], ["Np", "4b", 0.1809, 0.2518, 0.4771], ["S", "2a", 0.1283, 0, 0.6807], ["S", "2a", 0.2059, 0, 0.258], ["S", "2a", 0.6541, 0, 0.6915], ["S", "2a", 0.7376, 0, 0.2795], ["S", "4b", 0.3772, 0.2385, 0.6696], ["S", "4b", 0.4823, 0.2477, 0.2879]], "relaxed_in": "r²SCAN+rVV10", "starting_structure": "a calculated one from the Alexandria database"}, "values": {"neel_temperature_K": null}, "ground_state": {"method": "r²SCAN+rVV10", "program": "dft", "energy_above_hull_meV_per_atom": 120, "magnetic_order": "antiferromagnetic", "kind_of_order_is_decided_in_this_method": false}, "notes_on_the_results": {"notes": ["Because of the f moments of Np, none of the figures below is given as a value.", "In this calculation it is an insulator, with a gap of 0.14 eV. That is judged on a k-mesh, between whose points so narrow a gap may close. Its spins are Np2 2.71 and Np1 2.58 μB, with what they induce around them. The moments on Ag (0.14 μB), S5 (0.17 μB) and S3 (0.13 μB) count as induced, and not as spins. Spin–orbit coupling is left out, and the functional describes the f moments of Np badly, so what follows may be far from the truth.", "The chief couplings in meV, each with the first atom's number of such neighbours and how their spins lie: Np2–Np2 +11.0 (1 at 3.86 Å, parallel), +11.5 (1 at 3.92 Å, parallel); Np2–Np1 +14.6 (1 at 3.95 Å, parallel), +7.4 (1 at 4.02 Å, opposed), +3.3 (1 at 6.79 Å, parallel), +1.1 (1 at 6.79 Å, opposed), −0.35 (1 at 7.72 Å, opposed); Np1–Np1 +4.0 (2 at 7.78 Å, parallel). They are chosen by strength, number and nearness, and the strongest left out is Np2–Np2 +0.8 (2 at 7.97 Å, opposed), −0.3 (2 at 7.97 Å, opposed).", "All of one atom's couplings add up to: Np2 +30.9, Np1 +30.6 meV. In such a sum each counts as positive where it favours this order. The model fades them out between 7 and 14 Å, and each sum is of the faded ones, though the chief couplings are given whole. In the model, parallel spins lie 11 meV per spin below this order, with the structure held.", "Cooled in UppASD, the model ends in another collinear order, 12 meV per spin below this order. That gain is 43.7% of the cooled state's energy. In that state the Np2–Np1 pairs at 4.02 Å that are opposed in this order have a mean cosine of +1.00, and the Np2–Np1 pairs at 6.79 Å that are opposed in this order have a mean cosine of +1.00.", "In a classical Monte Carlo (UppASD) the cooled state orders at 117 K, against 213 K in mean field. That state isn't the collinear order that was calculated. Couplings from small turns may not hold so far from the calculated order, so they suggest only that turning some spins would lower it. In one direction its order has next to no stiffness, since its layers or chains are hardly coupled or since couplings cancel, and a lone layer or chain of such spins never quite orders. So the Monte Carlo's figure is only an estimate: the temperature at which the order spreads across the finite sample that was simulated, or across one of its layers. Whether and where the real crystal orders would depend on its anisotropy and on quantum fluctuations, which are left out. The Curie–Weiss temperature is +206 K for these classical spins.", "The remaining notes are on the crystal's structure and ground state.", "The crystal's relaxation began in space group R3m with 14 atoms in the primitive cell, and didn't keep that symmetry.", "The magnetic order is undecided, since a start with parallel spins from this structure ends lower.", "Relaxed from the crystal's structure, a start with parallel spins ends as low or lower, so the magnetic order is in doubt."]}, "run_times": {"this_property": ["r²SCAN single point (28 atoms, 24 k-points, spin-polarised, light settings): 7.4 min on 16 vCPUs (Intel Xeon).", "r²SCAN single point with exchange couplings (28 atoms, 45 k-points, spin-polarised): 28 min on 32 vCPUs (Intel Xeon).", "UppASD, classical Heisenberg Monte Carlo temperature scan with the model's ground state (6 spins and 240 couplings per cell, supercells of some thousands of spins): 81 s on 16 vCPUs (AMD EPYC).", "Together these used 18 vCPU-hours."]}}